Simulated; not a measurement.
{"molecule": "MgI(OH)", "what": "The cross section and rate for the ionisation of hydroxoiodomagnesium by electrons, with its polarisability, in the gas", "formula": "HIMgO", "ligands": {"OH": "hydroxo"}, "about": "Each species is calculated as one molecule in vacuum, in its lowest form found. Molecules are chosen to fill series, and some have never been made.", "series": ["The ions of Mg(OH)X, in the gas", "The ions of MgIX, in the gas", "The ions of MgI₂₋ₙ(OH)ₙ, in the gas"], "method": {"structure": "The lowest form found of the neutral, a singlet, from starts that the learned potential OrbMol-v2 proposed. It was relaxed in ωB97X-D3(BJ), in PySCF.", "cross_section": "The binary-encounter-Bethe (BEB) model of Kim and Rudd (Phys. Rev. A 50, 3954), a formula with no fitted constant, on the binding and kinetic energies of Hartree–Fock orbitals from PySCF 2.15.1. Those are in def2-TZVP. The level with the largest share (92%) of the orbital that ωB97X-D3(BJ)'s ion lacks is moved to ωB97M-V's vertical ionisation energy, as is any that lies above that, and the others keep Hartree–Fock's energies, which are often too deep. The rates depend strongly on those levels, so they're rougher than the peak. It's the total over all the ions that a collision gives, but leaves out excitation followed by autoionisation. Orbitals of like energies are listed together. Atoms beyond Ne have that basis uncontracted, and SBKJC core potentials, after Huo and Kim (Chem. Phys. Lett. 319, 576). Ionisation from those cores is left out.", "on_G₀W₀'s_levels": "The same sum, on ωB97X-D3(BJ)'s orbitals in that basis, with their binding energies from PySCF's G₀W₀ (density-fitted, by analytic continuation), and with no level moved. Each estimates a band of the photoelectron spectrum, without spin–orbit coupling, though beyond about 20 eV a real band often breaks up into satellites. Levels that DFT puts deeper than 40 eV only keep DFT's energies, and are marked so. A level's make-up is Löwdin's, in the free atoms' orbitals.", "dipole_and_polarisability": "ωB97M-V without its VV10 term, in PySCF, with all electrons in x2c-TZVPPall and diffuse functions. The polarisability is the electronic part alone, from the dipole in small static fields."}, "checks_against_measurements": ["On 13 measured peak cross sections of main-group molecules (etchants, CO2 and halides of Si, Ga, Ge and Sn), BEB on Hartree–Fock's levels is off by a mean of 1.54 Å² (20.6%), and it misses the limits that were set beforehand (20% in values, 50% in their differences, and 85% of those with the right sign). Its mean signed error is -9.8%, and its largest is 3.71 Å². Its differences between related molecules are 38% off, and 10 of the 11 that are clearly not zero have the right sign. On those 13, BEB on G₀W₀'s levels is off by 22.7%, and misses the limits too. On 7 more (alcohols, oxides of nitrogen and C2H2), which are too few to judge, the two are off by 12.5% and 20.6%, or 16.1% and 19.5% with a rough value for SiMe4.", "The rates, and the cross sections away from the peak, aren't checked.", "On 240 measured photoelectron bands up to 20 eV, of 50 small closed-shell molecules with no metal (matched in order), G₀W₀ is off by a mean of 0.24 eV (1.6%) and at most 1.0 eV, which passes the limit of 3% that was set beforehand. On 58 measured first bands of closed shells, many with heavy atoms, G₀W₀ is off by a mean of 0.15 eV (1.3%) and at most 0.5 eV, which passes the limit of 3% that was set beforehand. Radicals' aren't checked.", "On 16 measured polarisabilities (of hydrides, halides, three metallocenes and OsO4), ωB97M-V is off by a mean of 0.31 Å³ (3.6%), which passes the limit of 6% that was set beforehand, as do its trends. It had no case like this one, so this counts as unchecked."], "vertical_ionisation_energy_eV": {"ωB97M-V": 9.71, "PBE0-D3(BJ)": 9.56, "r²SCAN-D4": 9.34, "B2GP-PLYP-D3(BJ)": 9.71, "CCSD(T)": 9.75}, "Hartree–Fock_orbitals_[binding_eV,kinetic_eV,electrons]": [[10.1, 12.3, 4, "moved to the ionisation energy"], [11.3, 12.3, 2], [12.5, 55.4, 4], [17.6, 50.3, 2], [23.7, 10.0, 2], [34.1, 72.8, 2], [557.8, 794.4, 2]], "BEB_cross_section_Å²": {"10 eV": 0.128, "12 eV": 1.14, "15 eV": 3.06, "20 eV": 5.51, "30 eV": 8.21, "50 eV": 9.77, "70 eV": 9.72, "100 eV": 9.01, "200 eV": 6.73, "500 eV": 3.79, "1000 eV": 2.26}, "its_peak": {"eV": 58, "Å²": 9.84}, "BEB_rate_coefficient_for_Maxwellian_electrons_m³_per_s": {"kT = 2 eV": {"value": 5.3e-16, "with_the_methods'_highest_and_lowest_ionisation_energies": [5.2e-16, 6.6e-16]}, "kT = 3 eV": {"value": 3.8e-15, "with_the_methods'_highest_and_lowest_ionisation_energies": [3.7e-15, 4.4e-15]}, "kT = 5 eV": {"value": 2.1e-14, "with_the_methods'_highest_and_lowest_ionisation_energies": [2.1e-14, 2.3e-14]}, "kT = 10 eV": {"value": 8.8e-14, "with_the_methods'_highest_and_lowest_ionisation_energies": [8.8e-14, 9.4e-14]}}, "on_G₀W₀'s_levels": {"G₀W₀_levels_[binding_eV,kinetic_eV,electrons,make-up]": [[9.9, 12.8, 4, "98% I 5p"], [11.1, 12.6, 2, "88% I 5p"], [11.3, 55.6, 4, "97% O 2p"], [16.5, 51.4, 2, "76% O 2p"], [20.6, 10.2, 2, "95% I 5s"], [29.6, 73.5, 2, "78% O 2s"], [521.5, 793.9, 2, "100% O 1s", "DFT's"]], "BEB_cross_section_Å²": {"10 eV": 0.0352, "12 eV": 1.12, "15 eV": 3.15, "20 eV": 5.7, "30 eV": 8.62, "50 eV": 10.3, "70 eV": 10.3, "100 eV": 9.52, "200 eV": 7.11, "500 eV": 4.0, "1000 eV": 2.39}, "its_peak": {"eV": 58, "Å²": 10.4}, "BEB_rate_coefficient_for_Maxwellian_electrons_m³_per_s": {"kT = 2 eV": 5.2e-16, "kT = 3 eV": 3.8e-15, "kT = 5 eV": 2.1e-14, "kT = 10 eV": 9.2e-14}, "agreement": "Its first level, at 9.91 eV, is within 1% of ωB97M-V's vertical ionisation energy without its spin–orbit shift. Its peak is 5% above that on Hartree–Fock's levels, and its rate at kT = 3 eV is 1% above theirs."}, "in_ωB97M-V": {"dipole_moment_D": 1.64, "mean_polarisability_Å³": 9.15}, "atoms_in_ωB97X-D3(BJ)_Å": "Mg 0.000 0.000 0.000; I -0.744 -0.732 -2.282; O 0.520 0.518 1.593; H 0.798 0.781 2.459", "run_times": ["ωB97X-D3(BJ) relaxations of a neutral species, with its vibrations, and its single points in four functionals and with spin–orbit coupling, and its ions at that structure, its Hartree–Fock orbitals and its dipole in small fields, in PySCF (4 atoms): 158 s on 4 vCPUs (AMD EPYC).", "ωB97X-D3(BJ) single points of a neutral and its cation, with the neutral's Hartree–Fock orbitals and G0W0 levels, in PySCF (4 atoms): 18 s on 4 vCPUs (AMD EPYC)."]}